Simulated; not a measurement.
{"formula": "TaIr2Zn", "space_group": "I4/mmm", "property": "electric field gradients and quadrupole couplings", "method": {"name": "r²SCAN", "program": "dft", "known_error": "These runs use's own PAW data, which differ from the ground state's."}, "notes": ["The gradients are for atoms at rest. Vzz is the tensor's principal value of largest size. A coupling is the size of eQVzz/h, for the isotope's tabulated quadrupole moment Q (Stone, IAEA, INDC(NDS)-0833, 2021).", "Spin–orbit coupling is left out, which can move the gradients at and beside Ta and Ir. In our tests it moved some heavy elements' by next to nothing, and Bi's in Bi₂Se₃ by over half."], "caution": "Some of these results are doubtful; see the notes after them.", "structure": {"cell": {"a": 4.092, "c": 7.081}, "sites": [["Ta", "2a", 0, 0, 0], ["Ir", "4d", 0, 0.5, 0.25], ["Zn", "2b", 0, 0, 0.5]], "relaxed_in": "r²SCAN", "starting_structure": "a calculated one from the Alexandria database"}, "values": {"sites": {"Ta": {"Vzz_1e21_V_per_m2": -5.67, "asymmetry": 0.0, "isotope": "181Ta", "quadrupole_coupling_size_MHz": 435, "highest_NQR_line_MHz": 93.1}, "Ir": {"Vzz_1e21_V_per_m2": 11.0, "asymmetry": 0.0, "Vzz_axis": "along c", "isotope": "191Ir", "quadrupole_coupling_size_MHz": 216, "highest_NQR_line_MHz": 108}, "Zn": {"Vzz_1e21_V_per_m2": 0.15, "asymmetry": 0.0, "isotope": "67Zn", "quadrupole_coupling_size_MHz": 0.434, "highest_NQR_line_MHz": 0.13}}}, "ground_state": {"method": "r²SCAN", "program": "dft", "energy_above_hull_meV_per_atom": 0, "magnetic_order": "none"}, "notes_on_the_results": {"notes": ["By Löwdin's projections in the DFT code, Ir's d orbitals hold 8.11 electrons, and dxy + dx²−y² − (dxz + dyz)/2 − dz² is −0.09, with z along the axis of Vzz. These counts move charge from anions to cations, so they compare only between sites with like neighbours, and to about 0.03 electron. A positive imbalance makes Vzz more positive, but uneven p orbitals, which aren't counted, often outweigh it.", "The gradient at Ir is less sure than the known error says.", "At Ta and Zn, a coarser mesh of k-points may change the gradient by up to a quarter, or by 0.04 × 10²¹ V/m² where it is small."]}, "run_times": {"this_property": ["r²SCAN single point with electric field gradients (4 atoms, 18,000 k-points): 2.6 min on 4 vCPUs (Intel Xeon).", "r²SCAN single point with electric field gradients on a coarser k-mesh as a check (4 atoms, 6,400 k-points): 63 s on 4 vCPUs (Intel Xeon).", "r²SCAN single point (4 atoms, 3,456 k-points): 21 s on 4 vCPUs (AMD EPYC).", "Together these used 16 vCPU-minutes."]}}